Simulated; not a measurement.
{"property": "binding energies and charge levels of a defect pair", "host": "bixbyite Sc₂O₃", "formula": "Sc2O3", "space_group": "Ia-3", "defect": "Si on a site of Sc next to an interstitial H", "symbol": "Si_Sc–H_i", "method": "The defects' values and the gaps are calculated by DFT, and not measured. The main ones are the hybrid HSE06's, with PBE0's and r²SCAN's beside them where those were obtained. The program is the DFT code, a plane-wave PAW code, at 420 eV, with one mean-value k-point in each supercell. In every functional the cell is held at r²SCAN's lattice, and the host's sites and the distances between them are r²SCAN's. At each charge r²SCAN relaxed many starts in the small cell (sites, bonds made or broken, spins and random moves), and the best of those in the main cell. HSE06 then relaxed the best few at the charges that might be stable, with further starts where a carrier might settle on one atom. PBE0, whose gap is wider, relaxed HSE06's lowest states again. Charged cells have Kumagai and Oba's correction (Phys. Rev. B 89, 195205), by our own code, with the static permittivity. Band edges are the perfect crystal's in the same functional, a hybrid's from a coarse mesh plus r²SCAN's change to a fine one, and they aren't shifted to the measured gap. As a check of the size, r²SCAN's lowest structures were relaxed again in the large cell. There is no spin–orbit coupling, dispersion term or vibrational energy. Each run's spin is collinear and fixed. Open shells with no net spin were tried only on dangling bonds in a covalent crystal, or where some moments had turned over by themselves. Holes on separate anions were mostly tried only with parallel spins, so their net spin is undecided.", "known_error": "Against 60 measured levels of pairs, most of them in Si and none a deep one in an oxide, this method's HSE06 missed by 0.09 eV on average and by at most 0.42, so close levels or spins may be in the wrong order, and 14 of the 60 came out metastable or at or beyond a band's edge. Against 18 measured binding energies HSE06 missed by 0.21 eV on average and by at most 0.74, nearly always binding too strongly. Other functionals' values weren't checked against measurements. Levels in wide-gap oxides and nitrides are probably less sure, since they move with the share of exact exchange. The large cell moved about 95% of r²SCAN's levels and bindings by 0.09 eV or less, though it tends to move a layered host's further. Searching 61 defects again, with three times the random moves, found a lower state in HSE06 for 5 of them, by 0.2 to 0.5 eV, and at 7 of 183 stable charges.", "definitions": "The two parts are nearest neighbours of their kinds of site, and an interstitial lies beside its partner or on an atom beside it. A binding energy is the separate parts' energy less the pair's, so it's positive where they attract. At a fixed charge the parts share it in the cheapest way that their counted states allow, which may leave a hole (h⁺) or an electron (e⁻) to the crystal. At a given Fermi level each has its own stable charge, and electrons come and go at that level. A neutral defect is the lowest of its neutral state and its charged ones with their carriers given to the crystal, at the band's edge or self-trapped. Each charge has the lowest sites, shape and spin that were found for it, so a level may join states on unlike sites. Levels are thermodynamic. Stable charges, structures and unlabelled values are HSE06's. A level at or just beyond an edge is of a localised state, and may lie inside the real gap, above all where HSE06's is too narrow. Another functional's values are for the same charges, from its own valence band, and may lie outside its own gap. They're left out where no such state was obtained in it, or its lowest isn't counted. A state isn't counted if a carrier has over 30% of its weight spread on the far half of the atoms, so shallow, hydrogen-like levels are missing, and such a donor or acceptor shows as charged across the gap. Nor is one in which the host breaks down at an extreme charge, by joining its anions with more holes than the parts bring or by further atoms leaving their sites, though most that have a milder charge's shape do count, as do most pairs with v_O at +2. Such states weren't searched in full. A state's energy is its cell's less the perfect cell's, with its electrons exchanged at the valence band's top and no reservoir for its atoms. Its nearest atoms are in Å from its middle. An atom's moment is the spin in its share of the cell, which can be a neighbour's dangling bond's. A small v is a vacancy.", "band_gap_eV": {"HSE06": 5.7, "PBE0": 6.45, "r2SCAN": 4.44}, "binding_energies": {"at_fixed_charge": [{"reaction": "Si_Sc(+1) + H_i(+1) → Si_Sc–H_i(+2)", "binding_eV": {"HSE06": 0.16, "PBE0": 0.17, "r2SCAN": 0.14, "r2SCAN_in_the_large_cell": 0.15}}, {"reaction": "Si_Sc(+1) + H_i(-1) → Si_Sc–H_i(0)", "binding_eV": {"HSE06": 0.3, "PBE0": 0.31, "r2SCAN": 0.2, "r2SCAN_in_the_large_cell": 0.16}}, {"reaction": "Si_Sc(-1) + H_i(-1) → Si_Sc–H_i(-2)", "binding_eV": {"HSE06": -0.44, "PBE0": -0.45, "r2SCAN": -0.48, "r2SCAN_in_the_large_cell": -0.51}}], "by_fermi_level_in_HSE06": [{"fermi_level": "the host's own trapped hole's", "reaction": "Si_Sc(+1) + H_i(+1) → Si_Sc–H_i(+2)", "binding_eV": {"HSE06": 0.16}}, {"fermi_level": "mid-gap", "reaction": "Si_Sc(+1) + H_i(+1) → Si_Sc–H_i(+2)", "binding_eV": {"HSE06": 0.16}}, {"fermi_level": "the conduction band's bottom", "reaction": "Si_Sc(-1) + H_i(-1) → Si_Sc–H_i(-2)", "binding_eV": {"HSE06": -0.44}}], "between_neutral_defects_in_HSE06": {"binding_eV": {"HSE06": 3.47}, "with_their_carriers_in_the_crystal": []}}, "stable_charges_in_HSE06": [2, 0, -2], "charge_transition_levels": [{"transition": "(+2/0)", "above_valence_band_eV": {"HSE06": 3.72, "PBE0": 4.11, "r2SCAN": 2.93, "r2SCAN_in_the_large_cell": 2.95}, "below_conduction_band_in_HSE06_eV": 1.97}, {"transition": "(0/-2)", "above_valence_band_eV": {"HSE06": 5.45, "PBE0": 5.84, "r2SCAN": 4.65, "r2SCAN_in_the_large_cell": 4.64}, "below_conduction_band_in_HSE06_eV": 0.24}], "levels_of_metastable_charges_between": [{"transition": "(+2/+1)", "above_valence_band_eV": {"HSE06": 4.92, "r2SCAN": 4.04}, "below_conduction_band_in_HSE06_eV": 0.77}, {"transition": "(+1/0)", "above_valence_band_eV": {"HSE06": 2.53, "r2SCAN": 1.83}, "below_conduction_band_in_HSE06_eV": 3.17}, {"transition": "(0/-1)", "above_valence_band_eV": {"HSE06": 5.6, "r2SCAN": 4.69}, "below_conduction_band_in_HSE06_eV": 0.09}, {"transition": "(-1/-2)", "above_valence_band_eV": {"HSE06": 5.31, "r2SCAN": 4.61}, "below_conduction_band_in_HSE06_eV": 0.39}], "parts_alone": {"Si_Sc": {"stable_charges_in_HSE06": [1, -1], "charge_transition_levels": [{"transition": "(+1/-1)", "above_valence_band_eV": {"HSE06": 5.08, "PBE0": 5.47, "r2SCAN": 4.31, "r2SCAN_in_the_large_cell": 4.31}, "below_conduction_band_in_HSE06_eV": 0.61}], "levels_of_metastable_charges_between": [{"transition": "(+1/0)", "above_valence_band_eV": {"HSE06": 5.36, "PBE0": 5.74, "r2SCAN": 4.43, "r2SCAN_in_the_large_cell": 4.43}, "below_conduction_band_in_HSE06_eV": 0.34}, {"transition": "(0/-1)", "above_valence_band_eV": {"HSE06": 4.81, "PBE0": 5.19, "r2SCAN": 4.19, "r2SCAN_in_the_large_cell": 4.18}, "below_conduction_band_in_HSE06_eV": 0.89}]}, "H_i": {"stable_charges_in_HSE06": [1, -1], "charge_transition_levels": [{"transition": "(+1/-1)", "above_valence_band_eV": {"HSE06": 3.79, "PBE0": 4.17, "r2SCAN": 2.97, "r2SCAN_in_the_large_cell": 2.96}, "below_conduction_band_in_HSE06_eV": 1.9}], "levels_of_metastable_charges_between": [{"transition": "(+1/0)", "above_valence_band_eV": {"HSE06": 5.4, "r2SCAN": 4.41}, "below_conduction_band_in_HSE06_eV": 0.3}, {"transition": "(0/-1)", "above_valence_band_eV": {"HSE06": 2.19, "r2SCAN": 1.52}, "below_conduction_band_in_HSE06_eV": 3.51}]}}, "states": [{"method": "HSE06", "charge": 2, "stable_for_fermi_levels_eV": [0.0, 3.72], "net_spin_μB": 0, "structure": "One Si lies 0.30 Å from a 6-fold site of Sc, with 4 O at 1.66 to 1.68 Å. One H lies between the sites, with 1 O at 0.98 Å. Those two atoms are 3.76 Å apart.", "energy_eV": {"HSE06": 1481.071}, "of_which_Kumagai_Oba_correction_eV": 0.299, "nearest_atoms": ["Si 0.89 -1.14 -1.21", "H -0.89 1.14 1.21", "O -0.54 0.54 0.51", "O -0.29 2.20 2.32", "O 1.82 -2.21 -2.07", "O -0.24 -0.31 -2.14", "O 1.92 -0.33 -0.15", "O -0.09 -2.16 -0.29", "Sc 1.29 1.28 1.26", "O -2.54 -0.12 2.43", "O -2.50 2.63 0.09", "Sc -1.67 -1.24 0.96", "Sc -1.62 1.28 -1.20", "O 2.23 0.42 -2.77", "Sc -1.61 1.28 3.77", "Sc -1.59 3.76 1.61", "O -2.99 -0.04 -0.27", "Sc -3.72 1.27 1.26"], "next_state_found": {"method": "HSE06", "higher_by_eV": {"HSE06": 0.26}, "net_spin_μB": 0, "structure": "One Si lies on a 6-fold site of Sc, with 6 O at 1.76 to 2.02 Å. One H lies between the sites, with 1 O at 0.99 Å. Those two atoms are 2.36 Å apart."}}, {"method": "HSE06", "charge": 1, "stable_for_fermi_levels_eV": null, "net_spin_μB": 1, "structure": "One Si lies 0.34 Å from a 6-fold site of Sc, with 4 O at 1.66 to 1.68 Å. One H lies between the sites, with 1 O at 0.98 Å. Those two atoms are 3.75 Å apart. Its largest moments, in μB, are 0.34 on Sc and 0.25 on Sc.", "energy_eV": {"HSE06": 1485.992}, "of_which_Kumagai_Oba_correction_eV": 0.062}, {"method": "HSE06", "charge": 0, "stable_for_fermi_levels_eV": [3.72, 5.45], "net_spin_μB": 0, "structure": "One Si lies 0.37 Å from a 6-fold site of Sc, with 1 H at 1.44 Å and 3 O at 1.67 Å. One H lies between the sites, with 1 Si at 1.44 Å and 6 O at 2.29 to 2.55 Å. Those two atoms are 1.44 Å apart.", "energy_eV": {"HSE06": 1488.518}, "of_which_Kumagai_Oba_correction_eV": 0, "nearest_atoms": ["Si -0.41 -0.41 -0.41", "H 0.41 0.41 0.41", "O 0.54 -1.41 -1.35", "O -1.41 -1.35 0.54", "O -1.35 0.54 -1.41", "O -1.43 1.46 1.29", "O 1.29 -1.43 1.46", "O 1.46 1.29 -1.43"], "next_state_found": {"method": "HSE06", "higher_by_eV": {"HSE06": 0.24}, "net_spin_μB": 0, "structure": "One Si lies on a 6-fold site of Sc, with 6 O at 1.84 to 1.85 Å. One H lies between the sites, with 3 Sc at 1.95 Å and 3 O at 2.22 Å. Those two atoms are 3.05 Å apart."}}, {"method": "HSE06", "charge": -1, "stable_for_fermi_levels_eV": null, "net_spin_μB": 1, "structure": "One Si lies 0.37 Å from a 6-fold site of Sc, with 1 H at 1.44 Å and 3 O at 1.67 Å. One H lies between the sites, with 1 Si at 1.44 Å and 6 O at 2.31 to 2.53 Å. Those two atoms are 1.44 Å apart. Its largest moments, in μB, are 0.21 on Sc, 0.21 on Sc and 0.21 on Sc.", "energy_eV": {"HSE06": 1494.12}, "of_which_Kumagai_Oba_correction_eV": 0.129}, {"method": "HSE06", "charge": -2, "stable_for_fermi_levels_eV": [5.45, 5.7], "net_spin_μB": 0, "structure": "One Si lies 0.94 Å from a 6-fold site of Sc, with 1 H at 1.46 Å and 3 O at 1.82 Å. One H lies between the sites, with 1 Si at 1.46 Å and 6 O at 2.33 to 2.38 Å. Those two atoms are 1.46 Å apart.", "energy_eV": {"HSE06": 1499.426}, "of_which_Kumagai_Oba_correction_eV": 0.475, "nearest_atoms": ["Si -0.42 -0.42 -0.42", "H 0.42 0.42 0.42", "O 1.06 -1.23 -1.10", "O -1.10 1.06 -1.23", "O -1.23 -1.10 1.06", "O -1.10 1.80 1.61", "O 1.62 -1.10 1.80", "O 1.80 1.61 -1.10", "Sc -2.62 -0.02 -2.24", "Sc -2.24 -2.62 -0.02", "Sc -0.02 -2.24 -2.62"], "next_state_found": {"method": "HSE06", "higher_by_eV": {"HSE06": 0.05}, "net_spin_μB": 0, "structure": "One Si lies between the sites, with 1 H at 1.45 Å and 2 O at 1.75 Å. One H lies between the sites, with 1 Si at 1.45 Å and 6 O at 2.26 to 2.63 Å. A 6-fold site of Sc is empty, 1.05 Å from the Si and 0.43 Å from the H. Those two atoms are 1.45 Å apart."}}, {"method": "HSE06", "charge": -3, "stable_for_fermi_levels_eV": null, "net_spin_μB": 1, "structure": "One Si lies on a 6-fold site of Sc, with 6 O at 1.79 to 1.89 Å. One H lies between the sites, with 3 Sc at 1.95 to 1.96 Å and 3 O at 2.22 Å. Those two atoms are 3.02 Å apart. Its largest moments, in μB, are 0.23 on Sc and 0.21 on Sc.", "energy_eV": {"HSE06": 1505.431}, "of_which_Kumagai_Oba_correction_eV": 0.854}, {"method": "HSE06", "charge": -4, "stable_for_fermi_levels_eV": null, "net_spin_μB": 0, "structure": "One Si lies on a 6-fold site of Sc, with 6 O at 1.79 to 1.90 Å. One H lies between the sites, with 3 Sc at 1.95 to 1.96 Å and 3 O at 2.22 to 2.23 Å. Those two atoms are 3.00 Å apart.", "energy_eV": {"HSE06": 1511.226}, "of_which_Kumagai_Oba_correction_eV": 1.436}, {"method": "HSE06", "charge": -5, "stable_for_fermi_levels_eV": null, "net_spin_μB": 1, "structure": "One Si lies on a 6-fold site of Sc, with 6 O at 1.79 to 1.85 Å. One H lies between the sites, with 3 Sc at 1.96 Å and 3 O at 2.22 Å. Those two atoms are 3.00 Å apart. Its largest moments, in μB, are 0.24 on Sc.", "energy_eV": {"HSE06": 1517.245}, "of_which_Kumagai_Oba_correction_eV": 2.181}, {"method": "HSE06", "charge": -6, "stable_for_fermi_levels_eV": null, "net_spin_μB": 0, "structure": "One Si lies on a 6-fold site of Sc, with 6 O at 1.80 to 1.84 Å. One H lies between the sites, with 3 Sc at 1.96 Å and 3 O at 2.22 Å. Those two atoms are 3.00 Å apart.", "energy_eV": {"HSE06": 1523.335}, "of_which_Kumagai_Oba_correction_eV": 3.072}], "search": {"charges_tried": [-8, -7, -6, -5, -4, -3, -2, -1, 0, 1, 2], "r2SCAN_relaxations_in_the_small_cell": 711, "r2SCAN_relaxations_in_the_main_cell": 68, "HSE06_relaxations": 35}, "host_crystal": {"lattice": "relaxed in r²SCAN", "primitive_cell_Å": ["4.9176 4.9176 4.9176", "4.9176 -4.9176 -4.9176", "-4.9176 4.9176 -4.9176"], "atoms_Å": ["Sc 0.0000 0.0000 0.0000", "Sc 0.0000 4.9176 0.0000", "Sc 0.0000 0.0000 -4.9176", "Sc 4.9176 0.0000 0.0000", "Sc -2.1054 4.9176 -2.4588", "Sc 7.0231 0.0000 -2.4588", "Sc 2.1054 0.0000 -2.4588", "Sc 2.8122 4.9176 -2.4588", "Sc 2.4588 2.8122 0.0000", "Sc 2.4588 2.1054 -4.9176", "Sc 7.3764 2.1054 0.0000", "Sc -2.4588 2.8122 -4.9176", "Sc 0.0000 2.4588 -7.0231", "Sc 4.9176 2.4588 2.1054", "Sc 4.9176 2.4588 -2.8122", "Sc 0.0000 2.4588 -2.1054", "O 0.9392 1.3915 -3.6275", "O 3.9784 3.5261 -1.2901", "O -0.9392 3.5261 -3.6275", "O 5.8568 1.3915 -1.2901", "O 0.9392 8.4438 -1.2901", "O 3.9784 -3.5261 -3.6275", "O -0.9392 6.3091 -1.2901", "O 5.8568 -1.3915 -3.6275", "O 1.2901 5.8568 -3.5261", "O 3.6275 -0.9392 -1.3915", "O 1.2901 3.9784 -1.3915", "O 3.6275 0.9392 -3.5261", "O 3.6275 5.8568 3.5261", "O 1.2901 -0.9392 -8.4438", "O 3.6275 3.9784 1.3915", "O 1.2901 0.9392 -6.3091", "O 1.3915 6.2077 0.9392", "O 3.5261 -1.2901 -5.8568", "O 3.5261 6.2077 -0.9392", "O 1.3915 -1.2901 -3.9784", "O 3.5261 3.6275 -3.9784", "O 1.3915 1.2901 -0.9392", "O 1.3915 3.6275 -5.8568", "O 3.5261 1.2901 0.9392"], "static_permittivity_in_r2SCAN_xx_yy_zz": [15.6, 15.6, 15.6], "supercells": {"small": {"atoms": 80, "nearest_image_Å": 9.8}, "main": {"atoms": 160, "nearest_image_Å": 13.9, "matrix": [[1, 2, 1], [-2, -1, -1], [-1, 0, 1]], "k_point": [-0.02, -0.23, 0.5]}, "large": {"atoms": 320, "nearest_image_Å": 17}}}, "notes_on_the_results": {"notes_with_values_in_HSE06_unless_they_name_another_method": ["In HSE06 the host traps a hole by itself, 0.19 eV from the band's edge, so a further one that a defect holds no more than 0.05 eV deeper isn't counted."]}, "run_times": ["search of many r²SCAN relaxations, four at a time, in the small cell, 15 runs (80 to 81 atoms): 877 to 2,398 s each on 16 vCPUs (AMD EPYC).", "r²SCAN relaxation, in the main cell, 69 runs: 52 to 513 s each on 8 vCPUs (AMD EPYC, Intel Xeon).", "HSE06 band edges, in the primitive cell (40 atoms): 11 s on 32 vCPUs (AMD EPYC).", "r²SCAN band edges, in the primitive cell, 2 runs (40 atoms): 11 to 17 s each on 32 vCPUs (AMD EPYC).", "HSE06 relaxation, in the main cell, 36 runs: 6 to 26 s each on one H100.", "r²SCAN relaxation, in the large cell, 4 runs: 5 to 8 s each on one H100.", "PBE0 relaxation, in the main cell, 4 runs: 6 to 7 s each on one H100.", "PBE0 band edges, in the primitive cell (40 atoms): 13 s on 32 vCPUs (AMD EPYC)."]}